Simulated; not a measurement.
{"formula": "LaMg2Cu2Ge2", "space_group": "R-3m", "property": "Bader charges", "method": {"name": "r²SCAN, with Bader's analysis of the density", "program": "our DFT code", "known_error": "In our tests on over 100 crystals, our DFT code's and VASP's mean charges of an element differed by 0.01 e in the median, and by about 0.3 e at most, in perchlorates, where our DFT code's match a calculation with all the electrons."}, "notes": ["A Bader charge is not an oxidation state: in a salt it's usually smaller, and in an alloy it also counts how the atoms share the space.", "Our own script averages the atoms' charges, and gives any maximum of the density on a bond between two like atoms of a non-metal or metalloid to those atoms.", "Electrons between the atoms, as in an electride, count as an atom's unless the density has a maximum there."], "structure": {"cell": {"a": 4.275, "c": 25.09}, "sites": [["La", "3a", 0, 0, 0], ["Mg", "6c", 0, 0, 0.1359], ["Cu", "6c", 0, 0, 0.4245], ["Ge", "6c", 0, 0, 0.2522]], "relaxed_in": "r²SCAN", "starting_structure": "a calculated one from the Alexandria database"}, "values": {"mean_charges_e": {"La": 1.48, "Mg": 1.53, "Cu": -0.64, "Ge": -1.63}, "mean_basin_volumes_Å3": {"La": 23.1, "Mg": 6.5, "Cu": 19.4, "Ge": 28.6}}, "ground_state": {"method": "r²SCAN", "program": "our DFT code", "energy_above_hull_meV_per_atom": 30, "magnetic_order": "none"}, "run_times": {"this_property": ["Our DFT code, r²SCAN single point with Bader charges (7 atoms, 722 k-points): 19 s on 4 vCPUs (AMD EPYC)."]}}